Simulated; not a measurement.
{"formula": "KTaO3", "space_group": "Pm-3m", "property": "relaxed structure and ground state", "method": {"name": "vdW-DF-cx", "program": "VASP 6.6.1", "in_general": "The crystal is relaxed with density functional theory in VASP, a plane-wave PAW code, using vdW-DF-cx, a nonlocal van der Waals functional, with spin. DFT starts from a learned potential's guess (PET-MAD or PET-OMat) where that lies near the starting structure, and from the starting structure too where the guess goes far. A few collinear magnetic orders are tried wherever a moment survives, and the relaxation keeps the starting symmetry unless such an order lowers it. All this is at 0 K, for perfectly ordered crystals, without zero-point energy, spin–orbit coupling or a Hubbard U. VASP gives the energies, forces and stresses, and our own optimiser moves the atoms and the cell, with the stress corrected for the finite cutoff."}, "values": {"volume_Å3_per_atom": 12.74, "density_g_per_cm3": 6.99, "formation_energy_eV_per_atom": -2.797, "band_gap_eV": 2.16, "least_direct_gap_eV": 2.77, "magnetic_order": "none"}, "structure": {"cell": {"a": 3.994}, "sites": [["K", "1a", 0, 0, 0], ["Ta", "1b", 0.5, 0.5, 0.5], ["O", "3c", 0, 0.5, 0.5]], "relaxed_in": "vdW-DF-cx", "starting_structure": "a measured one from the Crystallography Open Database", "before_relaxation": {"space_group": "Pm-3m", "cell": {"a": 3.988}, "sites": [["K", "1a", 0, 0, 0], ["Ta", "1b", 0.5, 0.5, 0.5], ["O", "3c", 0, 0.5, 0.5]]}}, "measured": ["Measured at 298 K: a = 3.988 Å (Zhurova et al., Acta Crystallographica B, 2000; COD 2102087). The relaxed volume is 0.5% larger."], "notes_on_the_results": {"notes": ["Relaxed KTaO₃: space group Pm-3m, 5 atoms in the primitive cell, 12.74 Å³ per atom, 6.99 g/cm³", "Neighbours: K has 12 O at 2.82 Å [KO₁₂ cuboctahedron]. Ta has 6 O at 2.00 Å [TaO₆ octahedron]. O has 2 Ta at 2.00 Å (180° apart) and 4 K at 2.82 Å. The shortest K–Ta distance is 3.46 Å, K–K 3.99 Å and Ta–Ta 3.99 Å.", "Formation energy: −2.797 eV per atom, from bcc K (space group Im-3m), bcc Ta (space group Im-3m) and O₂ molecules.", "Magnetism: no moments survive from a start with parallel spins.", "Band gap (vdW-DF-cx): 2.16 eV, indirect, from R to Γ. The least direct gap is 2.77 eV, at Γ."]}, "run_times": {"this_calculation": ["VASP, vdW-DF-cx single point, 2 runs (5 atoms): 21 s (5×5×5 k-mesh, spin-polarised, light settings) and 25 s (500 k-points) on 16 vCPUs.", "The learned potential PET-OMat, finite-difference Hessian to precondition DFT's relaxation (5 atoms): 9 s on 4 vCPUs (AMD EPYC).", "VASP, vdW-DF-cx relaxation (5 atoms, 5×5×5 k-mesh, 3 steps): 33 s on 16 vCPUs (Intel Xeon).", "VASP, vdW-DF-cx single point with band energies (5 atoms, 128 k-points, bands at 49 k-points): 21 s on 16 vCPUs (AMD EPYC).", "Together these used 27 vCPU-minutes."]}}